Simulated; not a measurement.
{"molecule": "MnO2F", "what": "The cross section and rate for the ionisation of fluorodioxomanganese by electrons, with its polarisability, in the gas", "formula": "FMnO2", "about": "Each species is calculated as one molecule in vacuum, in its lowest form found. Molecules are chosen to fill series, and some have never been made.", "series": ["The ions of MO2F, in the gas", "The ions of MnOₙF, in the gas"], "method": {"structure": "The lowest form found of the neutral, a triplet, from starts that the learned potential OrbMol-v2 proposed. It was relaxed in ωB97X-D3(BJ), in PySCF.", "cross_section": "The binary-encounter-Bethe (BEB) model of Kim and Rudd (Phys. Rev. A 50, 3954), a formula with no fitted constant, on the binding and kinetic energies of Hartree–Fock orbitals from PySCF 2.15.1. Those are in def2-TZVP. The level with the largest share (94%) of the orbital that ωB97X-D3(BJ)'s ion lacks is moved to ωB97M-V's vertical ionisation energy, as is any that lies above that, and the others keep Hartree–Fock's energies, which are often too deep. The rates depend strongly on those levels, so they're rougher than the peak. It's the total over all the ions that a collision gives, but leaves out excitation followed by autoionisation. Orbitals of like energies are listed together. Atoms beyond Ne have that basis uncontracted, and SBKJC core potentials, after Huo and Kim (Chem. Phys. Lett. 319, 576). Ionisation from those cores is left out.", "on_G₀W₀'s_levels": "The same sum, on ωB97X-D3(BJ)'s orbitals in that basis, with their binding energies from PySCF's G₀W₀ (density-fitted, by analytic continuation), and with no level moved. Each estimates a band of the photoelectron spectrum, without spin–orbit coupling, though beyond about 20 eV a real band often breaks up into satellites. Levels that DFT puts deeper than 40 eV only keep DFT's energies, and are marked so. A level's make-up is Löwdin's, in the free atoms' orbitals. Each spin has levels of its own, which only roughly stand for the ion's multiplets.", "dipole_and_polarisability": "ωB97M-V without its VV10 term, in PySCF, with all electrons in x2c-TZVPPall and diffuse functions. The polarisability is the electronic part alone, from the dipole in small static fields."}, "checks_against_measurements": ["On 1 measured peak cross section of a transition metal's compound, BEB on Hartree–Fock's levels is off by 0.30 Å² (2.0%), but that is too few to judge. BEB on G₀W₀'s levels is off by 9.7%.", "The rates, and the cross sections away from the peak, aren't checked.", "On 23 measured first photoelectron bands of transition metals' compounds (mostly closed shells), G₀W₀ is off by a mean of 0.25 eV (2.6%) and at most 0.7 eV, which passes the limit of 5% that was set beforehand. Their deeper levels aren't checked.", "On 16 measured polarisabilities (of hydrides, halides, three metallocenes and OsO4), ωB97M-V is off by a mean of 0.31 Å³ (3.6%), which passes the limit of 6% that was set beforehand, as do its trends. It had no case like this one, so this counts as unchecked."], "doubts": ["Some of these results are doubtful; see the notes after them."], "vertical_ionisation_energy_eV": {"ωB97M-V": 11.79, "PBE0-D3(BJ)": 11.74, "r²SCAN-D4": 11.47, "B2GP-PLYP-D3(BJ)": 12.9, "CCSD(T)": 12.0}, "Hartree–Fock_orbitals_[binding_eV,kinetic_eV,electrons]": [[12.3, 58.0, 1], [13.8, 77.8, 1], [14.5, 71.1, 1], [15.2, 67.7, 1], [15.8, 93.1, 1, "moved to the ionisation energy"], [16.3, 65.2, 1], [16.7, 92.1, 1], [17.1, 79.9, 3], [17.6, 79.8, 1], [17.8, 123.5, 1], [17.9, 68.8, 1], [18.6, 80.7, 3], [19.4, 96.1, 1], [19.9, 109.3, 1], [21.8, 166.7, 1], [22.4, 166.0, 1], [35.8, 88.8, 2], [36.5, 84.2, 2], [42.2, 106.3, 2], [70.3, 94.0, 2], [74.0, 92.7, 1], [75.7, 93.5, 1], [78.0, 96.2, 2], [110.0, 51.4, 1], [114.8, 51.9, 1], [562.3, 794.7, 4], [715.1, 1013.4, 2]], "BEB_cross_section_Å²": {"12 eV": 0.00427, "15 eV": 0.176, "20 eV": 0.928, "30 eV": 2.76, "50 eV": 4.75, "70 eV": 5.6, "100 eV": 6.03, "200 eV": 5.61, "500 eV": 3.77, "1000 eV": 2.42}, "its_peak": {"eV": 116, "Å²": 6.06}, "BEB_rate_coefficient_for_Maxwellian_electrons_m³_per_s": {"kT = 2 eV": {"value": 2.8e-17, "with_the_methods'_highest_and_lowest_ionisation_energies": [2.1e-17, 3e-17]}, "kT = 3 eV": {"value": 3.6e-16, "with_the_methods'_highest_and_lowest_ionisation_energies": [3.1e-16, 3.8e-16]}, "kT = 5 eV": {"value": 3.6e-15, "with_the_methods'_highest_and_lowest_ionisation_energies": [3.3e-15, 3.6e-15]}, "kT = 10 eV": {"value": 2.6e-14, "with_the_methods'_highest_and_lowest_ionisation_energies": [2.5e-14, 2.7e-14]}}, "on_G₀W₀'s_levels": {"G₀W₀_levels_[binding_eV,kinetic_eV,electrons,make-up]": [[11.8, 106.8, 1, "66% O 2p, 21% Mn 3d"], [12.5, 94.6, 1, "63% O 2p, 26% Mn 3d"], [12.8, 68.9, 1, "94% O 2p"], [13.1, 70.0, 1, "93% O 2p"], [13.9, 69.1, 2, "80% O 2p"], [14.2, 90.8, 1, "39% O 2p, 38% F 2p"], [14.6, 89.1, 3, "68% F 2p, 25% O 2p"], [15.1, 84.4, 1, "79% F 2p"], [15.1, 87.5, 1, "61% O 2p, 39% Mn 3d"], [15.7, 84.3, 1, "43% F 2p, 40% O 2p"], [15.8, 105.0, 1, "54% Mn 3d, 45% O 2p"], [16.3, 93.8, 1, "39% O 2p, 33% Mn 3d"], [16.3, 130.4, 2, "57% Mn 3d, 23% F 2p"], [16.5, 94.2, 1, "32% F 2p, 32% O 2p"], [16.9, 106.0, 2, "42% Mn 3d, 30% O 2p"], [29.7, 90.6, 2, "90% O 2s"], [30.4, 85.8, 2, "82% O 2s"], [36.2, 108.0, 2, "93% F 2s"], [61.3, 93.3, 2, "99% Mn 3p", "DFT's"], [63.3, 92.0, 1, "96% Mn 3p", "DFT's"], [64.9, 94.1, 3, "98% Mn 3p", "DFT's"], [94.8, 50.8, 1, "97% Mn 3s", "DFT's"], [97.5, 51.2, 1, "97% Mn 3s", "DFT's"], [525.3, 793.9, 4, "100% O 1s", "DFT's"], [673.8, 1012.9, 2, "100% F 1s", "DFT's"]], "BEB_cross_section_Å²": {"12 eV": 0.00317, "15 eV": 0.266, "20 eV": 1.55, "30 eV": 3.67, "50 eV": 5.93, "70 eV": 6.84, "100 eV": 7.28, "200 eV": 6.68, "500 eV": 4.45, "1000 eV": 2.85}, "its_peak": {"eV": 111, "Å²": 7.3}, "BEB_rate_coefficient_for_Maxwellian_electrons_m³_per_s": {"kT = 2 eV": 4.4e-17, "kT = 3 eV": 5.7e-16, "kT = 5 eV": 5.3e-15, "kT = 10 eV": 3.6e-14}, "agreement": "Its first level, at 11.82 eV, is within 1% of ωB97M-V's vertical ionisation energy. Its peak is 20% above that on Hartree–Fock's levels, and its rate at kT = 3 eV is 56% above theirs."}, "in_ωB97M-V": {"dipole_moment_D": 0.38, "mean_polarisability_Å³": 5.6}, "atoms_in_ωB97X-D3(BJ)_Å": "Mn 0.000 0.000 0.000; O -0.266 0.734 -1.329; O -1.069 -0.149 1.101; F 1.566 -0.683 0.269", "notes_on_the_results": {"doubts": ["The double hybrid lies 1.11 eV outside the other functionals' range for the vertical ionisation energy. Either side may be wrong, as where one determinant describes a species badly.", "The methods disagree on the spin of MnO2F: the singlet is lower in B2GP-PLYP-D3(BJ), by up to 0.84 eV. The relaxed MnO2F is taken as the triplet in every method.", "In the reference determinant of CCSD(T), MnO2F is a mixture of spins (⟨S²⟩ is 2.33, against 2.00 for a pure triplet), which makes CCSD(T) and B2GP-PLYP-D3(BJ) less sure.", "In ωB97M-V, MnO2F⁺ at the neutral's structure is a mixture of spins (⟨S²⟩ is 1.61, against 0.75 for a pure doublet), and no energy is corrected for that."]}, "run_times": ["ωB97X-D3(BJ) relaxations of a neutral species, with its vibrations, and its single points in four functionals and with spin–orbit coupling, and its ions at that structure, its Hartree–Fock orbitals and its dipole in small fields, in PySCF (4 atoms): 487 s on 4 vCPUs (AMD EPYC).", "ωB97X-D3(BJ) single points of a neutral and its cation, with the neutral's Hartree–Fock orbitals and G0W0 levels, in PySCF (4 atoms): 83 s on 4 vCPUs (AMD EPYC)."]}